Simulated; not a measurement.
{"formula": "CuP2", "space_group": "P2_1/c", "property": "an insulator's band gap by Slater's half-occupation idea, a semilocal stand-in for GW", "method": {"name": "the DFT-1/2 method, starting from the crystal as relaxed in r²SCAN", "program": "VASP 6.6.1; Quantum ESPRESSO 7.5 for the free atoms' tabulated potentials", "run_in": "PBEsol-1/2", "in_general": "Ferreira, Marques and Teles's method (2008) adds to PBEsol the change in an atom's potential on losing half an electron, cut off to give the widest gap. It is self-consistent, without spin–orbit coupling. Against Tran and Blaha's measured gaps (2017), ours average 0.3 eV too wide for 32 semiconductors (at worst 1.0), and too narrow for five wide-gap oxides (0.5), seven wide-gap halides (1.0), and copper(I) oxide and halides (0.9). Quantum ESPRESSO's atomic code gives that change in the potential, and VASP the levels. Our own scripts trim the change, add it to the PAW data, choose the shells and radii, and find the band edges.", "caveats": ["The compounds of copper(I) that we compared with measurement have much Cu d at the top too. On average the gaps of three halides and an oxide came out 0.9 eV too narrow, and those of six chalcopyrites with S, Se or Te 0.3 eV.", "Its base functional and its rule for d shells were kept here partly because the alternatives overshot measured gaps further, and this crystal may have been among those compared."]}, "values": {"band_gap_in_PBEsol-1/2_in_eV": 1.48, "excess_of_the_least_direct_gap_over_the_band_gap_in_PBEsol-1/2_in_eV": 0.1}, "structure": {"cell": {"a": 5.769, "b": 4.793, "c": 7.506, "beta": 112.53}, "sites": [["Cu", "4e", 0.1459, 0.0398, 0.42], ["P", "4e", 0.2448, 0.7202, 0.6996], ["P", "4e", 0.4072, 0.1164, 0.0807]], "relaxed_in": "r²SCAN", "starting_structure": "a measured one from the Crystallography Open Database"}, "notes_on_the_results": {"notes": ["Band gap in PBEsol-1/2, by VASP, on the structure that r²SCAN gave: 1.48 eV, indirect, from a point near k = (0.05, 0.36, −0.01) to a point near k = (0.07, 0, 0.19). The least direct gap is 1.58 eV, at a point near k = (0.05, 0, 0.17). Here k is in the reciprocal axes of the conventional cell.", "In plain PBEsol, the valence top's projection on the atoms' orbitals is 45% P p and 39% Cu d. Half an electron was taken from Cu 3d. A quarter of an electron was taken from P 3p, since its atoms are bonded to corrected atoms and share the hole with them.", "The radii were scanned on a coarser k-mesh, where plain PBEsol gives a gap of 0.76 eV. With P 3p's potential cut off at 1.43, 1.67 and 1.95 Å, the gap is 1.43, 1.48 and 1.46 eV, against 1.31 without it, so 1.71 Å was taken, at the peak of a curve through those. With Cu 3d's potential cut off at 1.85, 2.17 and 2.53 Å, the gap is 1.39, 1.49 and 1.39 eV, against 0.89 without it, so 2.17 Å was taken.", "With the correction, the projection is 46% P p and 40% Cu d at the valence top, and 32% P s, 26% P p, 22% Cu d and 12% P d at the conduction bottom. Only 58% of the bottom projects on the atoms' orbitals, so much of it lies outside their spheres, which those shares don't show. The compounds of copper(I) that we compared with measurement have much Cu d at the top too. On average the gaps of three halides and an oxide came out 0.9 eV too narrow, and those of six chalcopyrites with S, Se or Te 0.3 eV.", "Band gap in r²SCAN itself, by our DFT code in the ground state: 1.00 eV, indirect, from a point near k = (0.02, 0, −0.23) to a point near k = (0.07, 0, 0.19)."]}, "run_times": {"this_calculation": ["VASP, PBEsol-1/2 ground state and band-edge search, with the coarser runs that choose the correction (12 atoms, 48 k-points): 4.5 min on 16 vCPUs (AMD EPYC)."]}}